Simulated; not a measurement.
{"formula": "NaFeGaH6", "space_group": "P312", "property": "relaxed structure and formation energy", "method": {"name": "r²SCAN", "program": "dft", "known_error": "On compounds other than oxides and halides in our tests, it missed measured formation enthalpies by 0.06 eV per atom and volumes by 1.6% on average. Its competing phases and elements may have used any of our builds. Put on one zero, their energies agreed within 0.13 meV per atom in nine of ten, but about one magnetic run in fifty ended in another state."}, "notes": ["A learned potential took the relaxation's first steps, and DFT finished it. No distortion of lower symmetry was looked for, except any that an order of spins or orbitals brings, so the crystal may be unstable against one.", "The hull is built from a list of measured and predicted phases of these elements, in the same method. Most of those were relaxed by a learned potential and then loosely by DFT, which in a few left the potential's cell as it was.", "In our tests the cohesive energies of 22 transition metals missed by 0.4 eV per atom on average, and a compound carries its elements' errors in proportion.", "The formation energy leaves out zero-point energy, which matters with so much hydrogen.", "Our list of phases has no other structure of this formula, so none was compared.", "The gap in r²SCAN is typically 20 to 30% too narrow, by our tests."], "structure": {"cell": {"a": 4.271, "c": 5.131}, "sites": [["Na", "1a", 0, 0, 0], ["Fe", "1d", "1/3", "2/3", 0.5], ["Ga", "1f", "2/3", "1/3", 0.5], ["H", "6l", 0.0494, 0.3813, 0.306]], "relaxed_in": "r²SCAN", "before_relaxation": {"source": "a calculated one from the Alexandria database", "space_group": "P312", "cell": {"a": 4.282, "c": 5.171}, "sites": [["Na", "1a", 0, 0, 0], ["Fe", "1d", "1/3", "2/3", 0.5], ["Ga", "1f", "2/3", "1/3", 0.5], ["H", "6l", 0.0588, 0.3795, 0.3048]]}}, "values": {"formation_energy_eV_per_atom": -0.073, "energy_above_hull_meV_per_atom": 49, "cohesive_energy_eV_per_atom": 2.58, "band_gap_eV": 1.69, "gap_is_direct": false, "least_direct_gap_eV": 1.71, "density_g_per_cm3": 3.17, "volume_Å3_per_atom": 9.01, "magnetic_order": "none", "dimensions_of_bonding": 3, "is_polar": false, "nearest_neighbours_Å": {"Fe–H": 1.57, "Ga–H": 1.84, "Na–H": 2.2}, "neighbours": {"Na": "6 H at 2.20 Å", "Fe": "6 H at 1.57 Å and 3 Ga at 2.47 Å [FeH₆ octahedron, angles 84 to 96°]", "Ga": "6 H at 1.84 Å and 3 Fe at 2.47 Å [GaH₆ octahedron, angles 79 to 95°]", "H": "1 Fe at 1.57 Å, 1 Ga at 1.84 Å and 1 Na at 2.20 Å"}, "shortest_distances_of_other_pairs_Å": {"Na–Fe": 3.56, "Na–Ga": 3.56}, "lowest_mixture_of_other_formulas": [{"formula": "NaGaH4", "space_group": "Cmcm", "share_of_atoms": 0.467, "formation_energy_eV_per_atom": -0.165, "structure_is_from": "the Materials Project"}, {"formula": "H2", "share_of_atoms": 0.261}, {"formula": "Fe6Ga2H", "space_group": "Fm-3m", "share_of_atoms": 0.15, "formation_energy_eV_per_atom": -0.121, "structure_is_by_analogy": true}, {"formula": "Na3FeH7", "space_group": "P4_2/mnm", "share_of_atoms": 0.122, "formation_energy_eV_per_atom": -0.223, "structure_is_from": "OQMD"}], "energy_above_that_mixture_meV_per_atom": 49}, "notes_on_the_results": {"notes": ["Through its 6 H, Na shares corners with 6 Fe and 6 Ga. Through its 6 H, Fe shares edges with 3 Ga, and corners with 6 Na. Through its 6 H, Ga shares edges with 3 Fe, and corners with 6 Na.", "The formation energy is relative to bcc Na, ferromagnetic bcc Fe, α-Ga and H₂ molecules.", "No moments survive from a start with parallel spins.", "The band gap is indirect, from a point near k = (0.67, −0.33, 0.34) to a point near k = (0.33, 0.33, 0.46). At their nearest, the two edges' k-points lie 0.25 Å⁻¹ apart. The least direct gap lies at a point near k = (0.33, 0.33, 0.47). Here k is in the reciprocal axes of the conventional cell."]}, "run_times": {"relaxation_and_ground_state": ["The learned potential PET-OMat, first guess at the structure, which DFT may not use (9 atoms): 10 s on 4 vCPUs (AMD EPYC).", "r²SCAN single point, 2 runs (9 atoms): 7 s (648 k-points) and 13 s (150 k-points, spin-polarised) on 4 vCPUs (Intel Xeon).", "r²SCAN relaxation (9 atoms, 150 k-points, 7 steps): 8 s on 4 vCPUs (Intel Xeon).", "r²SCAN single point with band energies, 2 runs (9 atoms, 150 k-points): 9 s (bands at 15 k-points) and 14 s (bands at 90 k-points) on 4 vCPUs (Intel Xeon).", "Together these used 4.1 vCPU-minutes."]}}